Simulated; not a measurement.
{"formula": "CuZn3", "space_group": "Cmcm", "property": "relaxed structure and formation energy", "method": {"name": "r²SCAN", "program": "dft", "known_error": "On alloys and other crystals with few anions or none in our tests, it missed measured formation enthalpies by 0.05 eV per atom and volumes by 1.5% on average. Its competing phases and elements may have used any of our builds. Put on one zero, their energies agreed within 0.13 meV per atom in nine of ten, but about one magnetic run in fifty ended in another state."}, "notes": ["A learned potential took the relaxation's first steps, and DFT finished it. No distortion of lower symmetry was looked for, except any that an order of spins or orbitals brings, so the crystal may be unstable against one.", "The hull is built from a list of measured and predicted phases of these elements, in the same method. Most of those were relaxed by a learned potential and then loosely by DFT, which in a few left the potential's cell as it was.", "In our tests the cohesive energies of 22 transition metals missed by 0.4 eV per atom on average, and a compound carries its elements' errors in proportion.", "The states at the Fermi level are averaged over about 0.1 eV.", "A label such as Zn1 counts that element's sites, in the structure's order.", "The formation energy is relative to fcc Cu and hcp Zn."], "values": {"formation_energy_eV_per_atom": -0.071, "energy_above_hull_meV_per_atom": 18, "cohesive_energy_eV_per_atom": 2.15, "band_gap_eV": 0.0, "states_at_fermi_level_per_eV_per_atom": 0.21, "unenhanced_sommerfeld_coefficient_mJ_per_K2_per_mol_of_atoms": 0.5, "density_g_per_cm3": 8.19, "volume_Å3_per_atom": 13.16, "magnetic_order": "none", "dimensions_of_bonding": 3, "is_polar": false, "nearest_neighbours_Å": {"Cu–Zn": 2.6, "Zn–Zn": 2.61}, "neighbours": {"Cu": "10 Zn at 2.60 to 2.72 Å and 2 Cu at 2.63 Å [anticuboctahedron]", "Zn1": "10 Zn (6 at 2.63 and 4 at 2.68 Å) and 2 Cu at 2.67 Å [anticuboctahedron]", "Zn2": "4 Cu (2 at 2.60, 1 at 2.64 and 1 at 2.72 Å) and 8 Zn at 2.61 to 2.74 Å [anticuboctahedron]"}, "lowest_mixture_of_other_formulas": [{"formula": "Cu17Zn35", "space_group": "P1", "share_of_atoms": 0.619, "formation_energy_eV_per_atom": -0.115, "structure_is_from": "the Materials Project"}, {"formula": "CuZn7", "space_group": "P-6m2", "share_of_atoms": 0.381, "formation_energy_eV_per_atom": -0.048, "structure_is_from": "Alexandria"}], "energy_above_that_mixture_meV_per_atom": 18}, "measured": ["Measured on CuZn3 (phase not stated): formation enthalpy -33.5 kJ/mol (298 K)."], "structure": {"cell": {"a": 5.347, "b": 9.286, "c": 4.241}, "sites": [["Cu", "4c", 0, 0.0836, 0.25], ["Zn", "4c", 0, 0.584, 0.25], ["Zn", "8g", 0.2441, 0.8364, 0.25]], "relaxed_in": "r²SCAN", "before_relaxation": {"source": "a calculated one from the Open Quantum Materials Database", "space_group": "Cmcm", "cell": {"a": 5.375, "b": 9.351, "c": 4.284}, "sites": [["Cu", "4c", 0, 0.0833, 0.25], ["Zn", "4c", 0, 0.5836, 0.25], ["Zn", "8g", 0.2449, 0.8354, 0.25]]}}, "notes_on_the_results": {"notes": ["Another structure of this formula, one from the Materials Project in space group P6_3/mmc, lies 18 meV per atom below the crystal. That structure has a formation energy of −0.089 eV per atom and 13.1 Å³ per atom, and is listed with 8 atoms in its primitive cell. On its own mesh of k-points, that structure's gap is zero in r²SCAN.", "No lower state came from starting with parallel spins."]}, "run_times": {"relaxation_and_ground_state": ["The learned potential PET-MAD, first guess at the structure, which DFT may not use (8 atoms): 20 s on 4 vCPUs (AMD EPYC).", "r²SCAN single point, 5 runs (8 atoms): from 11 s (96 k-points, spin-polarised) to 22 s (864 k-points) on 4 vCPUs (Intel Xeon), summing to 76 s.", "r²SCAN relaxation, 2 runs (8 atoms): 7 s (864 k-points, 4 steps) and 15 s (360 k-points, 6 steps) on 16 vCPUs.", "r²SCAN single point with band energies (8 atoms, 420 k-points, bands at 325 k-points): 8 s on 16 vCPUs (Intel Xeon).", "Together these used 14 vCPU-minutes."]}}